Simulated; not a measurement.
{"formula": "Rb2AgCuCl4", "space_group": "Fddd", "property": "spin–orbit splittings at the band edges", "method": {"name": "r²SCAN with spin–orbit coupling", "program": "dft", "known_error": "In our tests on 11 semiconductors with no atom heavier than tellurium, r²SCAN's split-off energies were typically 5% under the measured ones (in Carrier and Wei, arXiv:cond-mat/0403409), while its gaps are usually too narrow, and its spin splittings have had only one test against measurement (Sakano et al., arXiv:1205.3005)."}, "notes": ["The bands, and so the gap, were made self-consistent with spin–orbit coupling, with no atom moved.", "The crystal has an inversion, which with time reversal keeps every level twofold, so no band's spins are split.", "Coordinates of k are in the reciprocal axes of the conventional cell.", "The remaining notes are on the crystal's structure and ground state.", "r²SCAN binds monovalent Cu in halides too weakly against divalent Cu and the metal, by 0.3 to 0.5 eV for each Cu atom in our tests against measurement. So it makes the real CuCl, CuBr and CuI unstable, and halides with less Cu too stable.", "r²SCAN+rVV10 puts Cu's and Ag's filled d levels too high, so such a compound's gap is typically 1 to 2 eV too narrow, and can close."], "values": {"r²SCAN_gap_without_the_coupling_eV": 2.15, "r²SCAN_gap_with_the_coupling_eV": 2.12, "valence_top_at": "near k = (0.54, 0.04, 0.04)", "conduction_bottom_at": "Γ", "valence_spin_splitting_meV": 0, "valence_spin_splitting_coefficient_α_eV_Å": 0, "conduction_spin_splitting_meV": 0, "conduction_spin_splitting_coefficient_α_eV_Å": 0}, "structure": {"origin_choice": 2, "cell": {"a": 5.373, "b": 13.796, "c": 23.952}, "sites": [["Rb", "16g", 0.125, 0.125, 0.3006], ["Ag", "8a", 0.125, 0.125, 0.125], ["Cu", "8b", 0.125, 0.125, 0.625], ["Cl", "32h", 0.1001, 0.2628, 0.8178]], "relaxed_in": "r²SCAN+rVV10", "starting_structure": "a calculated one from the Alexandria database"}, "ground_state": {"method": "r²SCAN+rVV10", "program": "dft", "energy_above_hull_meV_per_atom": 66, "magnetic_order": "none"}, "notes_on_the_results": {"notes": ["Without the coupling, neither edge is a threefold level that lies clear of the other bands, so no split-off energy is given."]}, "run_times": {"this_property": ["r²SCAN single point (16 atoms, 20 k-points): 23 s on 4 vCPUs (Intel Xeon).", "r²SCAN single point (16 atoms, 160 k-points): 10 s on 16 vCPUs (Intel Xeon).", "r²SCAN single point with band energies (16 atoms, 20 k-points, bands at 64 k-points): 13 s on 16 vCPUs (Intel Xeon).", "r²SCAN single point with band energies (16 atoms, 20 k-points, bands at 19 k-points): 31 s on 4 vCPUs (Intel Xeon).", "r²SCAN+SOC single point with band energies (16 atoms, 20 k-points, with a search for the band edges over many further k-points): 32 s on 16 vCPUs (Intel Xeon).", "Together these used 18 vCPU-minutes."]}}